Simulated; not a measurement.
{"material": "amorphous Ti₅₇Ta₂₃Pb₁₂Si₈ oxide", "family": "optical oxide films and glasses", "design": {"base": "Ti", "second": "Pb", "second_percent": 12, "third": "Si", "third_percent": 8, "fourth": "Ta", "fourth_percent": 23}, "nominal_atomic_percent": {"O": 66.61, "Pb": 4.01, "Si": 2.67, "Ta": 7.68, "Ti": 19.03}, "method": "One cell of this glass, which learned potentials quenched from the melt and DFT then relaxed. One cell's values scatter about the glass's. Springs kept the hot anions from pairing. So fast a quench leaves more disorder than a real glass has, and the composition may really crystallise or unmix. VASP then calculated the cells in r²SCAN+rVV10 at one k-point, without spin. A cell counts as relaxed if no force is over 0.15 eV/Å. A learned potential proposes how the ions follow a strain or a field, and directions in which it slides are pinned. That can leave one cell's modulus a fifth too high. The moduli are Voigt's averages, an upper bound. Neighbours are counted within 1.32 times the cation's usual distance to its three nearest anions, and their means are over the cations. The mean bond length averages each kind of bond's median. The formation energy is from the elements' crystals and molecules, whose runs had their own cutoff and k-meshes, with no correction. The electrons' responses are plain r²SCAN's. The spectrum is of independent electrons on a finer mesh, with the empty bands raised by HSE06's shift. Tauc's line is fitted where α is 30,000 to 200,000 per cm, and no gap is given where it ends well below the cells' lowest transitions. The index is at 633 nm, from ε∞ in a finite field, with that spectrum's dispersion.", "check_against_measurements": {"summary": "Against measurements on dense films and bulk glasses of oxides and oxynitrides, this method's mean error, and its root-mean-square error in a change, were: density 1% low and 5% (45 cases); Young's modulus 18% low and 21% (29 cases); index 1% high and 3% (34 cases); dielectric constant κ 3% low and 37% (76 cases); Tauc gap 13% low and 23% (31 cases, and 1 with no value). Over amorphous materials of all sorts, they were 1% high and 2% for 50 bond lengths, and 1% high and 13% for 53 coordination numbers. No formation energy or thermal conductivity was compared.", "properties": {"density": {"bar": "met", "least_change_taken_as_resolved": "12%"}, "Young's modulus": {"bar": "missed, with an error in a change of 21% (23% among films), against a bar of 11% and 64% for predicting no change", "least_change_taken_as_resolved": "26%"}, "refractive index": {"bar": "missed, with an error in a change of 4.1% among films, against a bar of 3.5% and 19% for predicting no change", "least_change_taken_as_resolved": "7%"}, "dielectric constant κ": {"bar": "missed, with an error in a change of 37% (45% among films), against a bar of 15% and 90% for predicting no change", "least_change_taken_as_resolved": "57%"}, "Tauc gap": {"bar": "missed, with an error in a change of 23%, against a bar of 9% and 39% for predicting no change", "least_change_taken_as_resolved": "26%"}, "mean bond length": {"bar": "missed, with an error in a change of 2.7% among films, against a bar of 2% and 22% for predicting no change", "least_change_taken_as_resolved": "4%"}, "mean coordination number": {"bar": "missed, with an error in a change of 13% (15% among films), against a bar of 10% and 69% for predicting no change", "least_change_taken_as_resolved": "17%"}}}, "atoms_in_the_cell": {"O": 66, "Pb": 4, "Si": 2, "Ta": 8, "Ti": 19}, "density_g_per_cm3": 5.808, "youngs_modulus_gpa": 113.149, "mean_coordination": 5.818, "mean_bond_length_angstrom": 2.036, "formation_energy_ev_per_atom": -3.064, "static_dielectric_constant": 26.326, "refractive_index": 2.334, "tauc_gap_ev": 3.974, "bulk_modulus_gpa": 94.75, "shear_modulus_gpa": 43.487, "electronic_dielectric_constant": 5.148, "hse06_gap_between_levels_at_gamma_ev": 3.853, "failures": [], "structure_from_the_learned_potential": {"cubic_cell_side_angstrom": 10.721, "positions_angstrom": {"O": [[2.178, 5.855, 0.561], [1.11, 2.906, 5.287], [8.135, 8.062, 8.477], [8.702, 1.021, 4.142], [6.186, 4.203, 3.854], [1.538, 2.453, 8.057], [2.087, 6.742, 7.999], [7.666, 2.941, 2.307], [0.855, 8.699, 9.868], [8.161, 3.352, 5.639], [5.743, 9.448, 3.963], [4.773, 6.218, 2.745], [5.625, 8.316, 1.747], [10.46, 7.884, 7.084], [7.588, 3.765, 9.508], [1.627, 10.244, 7.351], [1.944, 1.451, 2.353], [0.762, 4.839, 9.216], [3.511, 1.604, 6.28], [10.397, 0.719, 6.338], [7.512, 6.225, 2.816], [9.957, 6.59, 9.648], [7.541, 6.967, 0.11], [8.63, 6.805, 5.095], [3.532, 4.597, 9.235], [9.454, 4.744, 0.956], [9.77, 4.716, 4.061], [3.19, 8.234, 10.247], [9.528, 0.184, 9.248], [3.512, 9.863, 3.068], [9.155, 8.854, 0.134], [7.066, 0.686, 6.405], [9.08, 9.404, 5.743], [4.014, 10.552, 8.945], [8.767, 2.001, 0.289], [7.311, 0.05, 2.014], [9.974, 0.015, 1.58], [4.912, 0.047, 0.709], [1.39, 0.384, 9.953], [1.702, 0.134, 4.932], [9.211, 5.359, 7.493], [1.829, 8.148, 5.642], [0.978, 3.275, 0.441], [4.971, 6.15, 10.513], [6.227, 5.286, 8.289], [1.369, 9.563, 1.464], [2.753, 7.529, 2.422], [5.264, 1.615, 3.105], [0.265, 9.312, 3.884], [4.628, 7.437, 8.162], [4.321, 7.467, 5.171], [6.879, 5.341, 6.069], [3.942, 3.979, 1.992], [0.139, 7.039, 1.352], [3.236, 2.156, 10.361], [1.456, 4.158, 2.729], [6.585, 8.027, 6.417], [5.781, 2.583, 0.395], [6.698, 0.565, 9.34], [2.374, 5.663, 4.247], [0.879, 5.5, 6.197], [6.429, 4.694, 0.963], [10.306, 2.453, 2.548], [4.035, 5.363, 6.49], [5.23, 2.786, 8.6], [8.735, 2.441, 7.786]], "Pb": [[5.748, 8.986, 9.955], [9.175, 8.467, 2.597], [5.266, 9.963, 6.178], [5.083, 3.192, 6.177]], "Si": [[1.047, 2.749, 1.998], [8.713, 7.632, 9.904]], "Ta": [[8.772, 1.306, 2.285], [4.428, 8.068, 3.348], [8.631, 1.486, 5.968], [4.922, 1.346, 9.907], [0.369, 9.443, 5.802], [1.701, 1.453, 6.389], [2.089, 3.386, 9.552], [7.921, 5.16, 4.376]], "Ti": [[5.547, 10.674, 2.444], [2.236, 9.85, 9.081], [1.8, 10.478, 3.05], [8.039, 3.73, 0.61], [3.543, 6.61, 9.381], [2.587, 6.535, 5.927], [8.469, 7.934, 6.558], [5.508, 6.499, 6.789], [6.303, 6.551, 1.417], [5.599, 4.367, 9.791], [10.577, 10.155, 10.597], [0.179, 5.516, 0.244], [3.0, 5.457, 2.35], [0.769, 4.521, 4.551], [5.631, 3.278, 2.393], [1.734, 7.917, 0.858], [8.293, 1.435, 9.306], [0.285, 6.254, 7.859], [7.887, 4.285, 7.531]]}}, "structure_relaxed_by_dft": {"cubic_cell_side_angstrom": 10.711, "positions_angstrom": {"O": [[2.193, 5.847, 0.553], [1.133, 2.902, 5.259], [8.117, 8.064, 8.481], [8.7, 1.014, 4.141], [6.189, 4.199, 3.846], [1.527, 2.451, 8.03], [2.096, 6.757, 7.977], [7.647, 2.92, 2.285], [0.865, 8.673, 9.844], [8.161, 3.351, 5.627], [5.72, 9.456, 3.975], [4.771, 6.226, 2.745], [5.627, 8.326, 1.763], [10.441, 7.879, 7.076], [7.582, 3.817, 9.514], [1.62, 10.231, 7.332], [1.933, 1.46, 2.341], [0.785, 4.856, 9.201], [3.527, 1.553, 6.27], [10.39, 0.734, 6.326], [7.516, 6.227, 2.818], [9.948, 6.582, 9.644], [7.531, 6.971, 0.128], [8.623, 6.806, 5.099], [3.543, 4.587, 9.226], [9.453, 4.749, 0.969], [9.774, 4.725, 4.056], [3.198, 8.213, 10.243], [9.55, 0.163, 9.222], [3.488, 9.851, 3.057], [9.166, 8.848, 0.142], [7.016, 0.703, 6.386], [9.052, 9.428, 5.761], [4.005, 10.537, 8.922], [8.753, 2.003, 0.276], [7.32, 0.011, 1.999], [9.996, 0.037, 1.574], [4.916, 0.067, 0.703], [1.408, 0.371, 9.937], [1.693, 0.135, 4.909], [9.208, 5.342, 7.497], [1.812, 8.142, 5.621], [0.964, 3.271, 0.426], [4.967, 6.134, 10.514], [6.224, 5.294, 8.279], [1.363, 9.548, 1.447], [2.744, 7.511, 2.429], [5.276, 1.604, 3.103], [0.248, 9.312, 3.869], [4.631, 7.437, 8.172], [4.304, 7.471, 5.185], [6.873, 5.323, 6.061], [3.936, 3.976, 2.019], [0.15, 7.023, 1.356], [3.23, 2.142, 10.333], [1.435, 4.174, 2.703], [6.573, 8.009, 6.408], [5.735, 2.627, 0.368], [6.701, 0.554, 9.344], [2.38, 5.646, 4.253], [0.88, 5.506, 6.195], [6.425, 4.693, 0.99], [10.276, 2.469, 2.546], [4.042, 5.364, 6.49], [5.243, 2.782, 8.574], [8.693, 2.437, 7.791]], "Pb": [[5.763, 8.94, 9.942], [9.15, 8.421, 2.604], [5.216, 9.956, 6.198], [5.086, 3.181, 6.131]], "Si": [[1.027, 2.753, 1.988], [8.704, 7.623, 9.906]], "Ta": [[8.759, 1.294, 2.281], [4.416, 8.074, 3.362], [8.608, 1.479, 5.966], [4.916, 1.327, 9.872], [0.355, 9.442, 5.792], [1.704, 1.448, 6.376], [2.087, 3.376, 9.535], [7.928, 5.148, 4.379]], "Ti": [[5.553, 10.657, 2.436], [2.23, 9.817, 9.057], [1.777, 10.473, 3.04], [8.04, 3.741, 0.607], [3.532, 6.59, 9.365], [2.589, 6.547, 5.937], [8.45, 7.942, 6.558], [5.519, 6.478, 6.812], [6.283, 6.545, 1.446], [5.595, 4.354, 9.804], [10.585, 10.135, 10.597], [0.189, 5.507, 0.247], [2.974, 5.451, 2.358], [0.789, 4.525, 4.553], [5.621, 3.271, 2.386], [1.75, 7.904, 0.858], [8.308, 1.402, 9.298], [0.278, 6.246, 7.852], [7.865, 4.283, 7.535]]}}, "run_times": ["melt and quench on the learned potential PET-MAD-S 1.6 (with VASP's single points, to correct its pressure), 6 runs (99 to 102 atoms): 5,918 to 7,634 s each on 4 vCPUs (AMD EPYC).", "r²SCAN+rVV10 relaxation in VASP, 6 runs (99 to 102 atoms): 452 to 2,111 s each on 16 vCPUs (AMD EPYC, Intel Xeon).", "r²SCAN response to a field in VASP, 4 runs (99 to 102 atoms): 1,191 to 3,037 s each on 16 vCPUs (AMD EPYC, Intel Xeon).", "r²SCAN response to a field in VASP (again, by damped steps, as the Born charges had missed their sum rule), 2 runs (102 atoms): 2,224 to 5,489 s each on 16 vCPUs (AMD EPYC, Intel Xeon).", "r²SCAN+rVV10 force constants in VASP, 4 runs (99 to 102 atoms): 620 to 1,097 s each on 16 vCPUs (AMD EPYC, Intel Xeon).", "r²SCAN+rVV10 elastic constants in VASP, 6 runs (99 to 102 atoms): 1,059 to 3,491 s each on 16 vCPUs (AMD EPYC, Intel Xeon).", "HSE06 levels in VASP, 4 runs (99 to 102 atoms): 247 to 363 s each on 16 vCPUs (AMD EPYC, Intel Xeon).", "r²SCAN optical spectrum in VASP, 4 runs (99 to 102 atoms): 659 to 846 s each on 16 vCPUs (AMD EPYC, Intel Xeon)."]}